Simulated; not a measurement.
{"formula": "Ba3YIr2O9", "space_group": "P-3m1", "property": "relaxed structure and formation energy", "method": {"name": "r²SCAN", "program": "Our DFT code, and our DFT code for spin–orbit coupling, in r²SCAN's locally collinear form", "known_error": "On oxides and halides in our tests, it missed measured formation enthalpies by 0.07 eV per atom and volumes by 1% on average. Its competing phases and elements may have used any of our builds. Put on one zero, their energies agreed within 0.13 meV per atom in nine of ten, but about one magnetic run in fifty ended in another state."}, "notes": ["A learned potential took the relaxation's first steps, and DFT finished it. No distortion of lower symmetry was looked for, except any that an order of spins or orbitals brings, so the crystal may be unstable against one.", "The values with spin–orbit coupling rest on a further run, with no atom moved and the spins started along c. All the others leave it out. In our tests on six compounds, our DFT code and VASP differed by 0.01 eV per atom on average in the coupling's effect on the formation energy.", "The hull is built from a list of measured and predicted phases of these elements, in the same method. Most of those were relaxed by a learned potential and then loosely by DFT, which in a few left the potential's cell as it was.", "In our tests the cohesive energies of 22 transition metals missed by 0.4 eV per atom on average, and a compound carries its elements' errors in proportion.", "A label such as Ba1 counts that element's sites, in the structure's order.", "The formation energy is relative to bcc Ba, hcp Y (ferromagnetic in r²SCAN, unlike the real metal; the moments lower that metal by about 40 meV per Y atom), fcc Ir and O₂ molecules.", "Without a U, r²SCAN can turn an insulating oxide or halide with moments into a metal.", "The magnetic orders were compared without spin–orbit coupling, which is strong on Ir, and can change which is lowest.", "r²SCAN can give a metal moments that are too large, or that the real one lacks, and can choose the wrong order."], "caution": "Some of these results are doubtful; see the notes after them.", "structure": {"cell": {"a": 5.827, "c": 7.153}, "sites": [["Ba", "1a", 0, 0, 0], ["Ba", "2d", "1/3", "2/3", 0.3274], ["Y", "1b", 0, 0, 0.5], ["Ir", "2d", "1/3", "2/3", 0.8421], ["O", "3e", 0.5, 0, 0], ["O", "6i", 0.1767, 0.8233, 0.6811]], "relaxed_in": "r²SCAN", "before_relaxation": {"source": "a calculated one from the Alexandria database", "space_group": "P-3m1", "cell": {"a": 5.894, "c": 7.238}, "sites": [["Ba", "1a", 0, 0, 0], ["Ba", "2d", "1/3", "2/3", 0.3267], ["Y", "1b", 0, 0, 0.5], ["Ir", "2d", "1/3", "2/3", 0.8415], ["O", "3e", 0.5, 0, 0], ["O", "6i", 0.1764, 0.8236, 0.6807]]}}, "values": {"formation_energy_eV_per_atom": -2.352, "energy_above_hull_meV_per_atom": 18, "cohesive_energy_eV_per_atom": 5.69, "band_gap_eV": 0.0, "states_at_fermi_level_per_eV_per_atom": 0.21, "unenhanced_sommerfeld_coefficient_mJ_per_K2_per_mol_of_atoms": 0.5, "density_g_per_cm3": 8.13, "volume_Å3_per_atom": 14.02, "magnetic_order": "ferromagnetic", "kind_of_order_is_decided_in_this_method": true, "net_moment_μB_per_formula_unit": 3.0, "formation_energy_with_spin_orbit_eV_per_atom": -2.37, "band_gap_with_spin_orbit_eV": 0.0, "states_at_fermi_level_with_spin_orbit_per_eV_per_atom": 0.25, "dimensions_of_bonding": 3, "is_polar": false, "nearest_neighbours_Å": {"Ir–O": 1.96, "Y–O": 2.2, "Ba–O": 2.88}, "neighbours": {"Ba1": "12 O (6 at 2.90 and 6 at 2.91 Å) [BaO₁₂ cuboctahedron]", "Ba2": "12 O (3 at 2.88, 6 at 2.92 and 3 at 2.98 Å) [BaO₁₂ cuboctahedron]", "Y": "6 O at 2.20 Å [YO₆ octahedron]", "Ir": "6 O (3 at 1.96 and 3 at 2.03 Å) [IrO₆ octahedron]", "O1": "2 Ir at 2.03 Å (180° apart) and 4 Ba (2 at 2.88 and 2 at 2.91 Å)", "O2": "1 Ir at 1.96 Å, 1 Y at 2.20 Å and 4 Ba (1 at 2.90, 2 at 2.92 and 1 at 2.98 Å)"}, "shortest_distances_of_other_pairs_Å": {"Ba–Ir": 3.47, "Ba–Y": 3.58}, "lowest_mixture_of_other_formulas": [{"formula": "Ba4YIr3O12", "space_group": "C2/m", "share_of_atoms": 0.667, "formation_energy_eV_per_atom": -2.235, "structure_is_by_analogy": true}, {"formula": "Ba2YIrO6", "space_group": "Fm-3m", "share_of_atoms": 0.333, "formation_energy_eV_per_atom": -2.629, "structure_is_from": "the Materials Project"}], "energy_above_that_mixture_meV_per_atom": 14}, "measured": ["Measured on Ba3YIr2O9 (P63/mmc): volume 14.62 Å³/atom (diffraction)."], "notes_on_the_results": {"notes": ["The states at the Fermi level are averaged over about 0.1 eV. Its bands overlap so little that this average may be what gives it most of them, so they and the Sommerfeld coefficient are only rough.", "Through its 12 O, Ba1 shares faces with 6 Ba, 2 Y and 6 Ir, and corners with 12 Ba. Through its 12 O, Ba2 shares faces with 6 Ba, 3 Y and 5 Ir, and corners with 12 Ba. Through its 6 O, Y shares faces with 8 Ba, and corners with 6 Ir. Through its 6 O, Ir shares faces with 8 Ba, and corners with 3 Y and 3 Ir (Ir–O–Ir 180°).", "The crystal lies 18 meV per atom above another structure of this formula, one from the Materials Project in space group P6_3/mmc. That structure has a formation energy of −2.370 eV per atom and 14.5 Å³ per atom, and is listed with 30 atoms in its primitive cell. On its own mesh of k-points, that structure's gap is zero in r²SCAN (a full calculation may find another magnetic order, and a gap that differs by about 1 eV). The Materials Project or the COD lists a sample in that space group.", "The Ir ions lie on a symmetry axis and, by a rough count from the net moment, may have their d level partly filled, and no run started from a Jahn–Teller distortion that alternates from ion to ion. So r²SCAN could have missed a gap that needs such a distortion, or an order of the orbitals or charges.", "It has no gap, as the valence and conduction bands overlap, by at least 0.09 eV.", "With spin–orbit coupling it has no gap, as the valence and conduction bands, of both spins together, overlap by at least 0.12 eV. Without it there is none, as they overlap by at least 0.09 eV. The two overlaps come from different k-points, so a change in them needn't all be the coupling's.", "With spin–orbit coupling, Ir's spin density can point many ways within each atom, and r²SCAN has no unique form for that. The run with it takes the locally collinear form, which follows the spin's direction at each point. The gap and Ir's spin can depend strongly on that choice, and on the code. The projected form, which is our DFT code's default and takes only the spin along one axis, tends to give narrower gaps, and the multicollinear form wider ones. None is known to be the most accurate. We haven't tested this form's energies or densities of states against another code."]}, "run_times": {"relaxation_and_ground_state": ["The learned potential PET-MAD, first guess at the structure, which DFT may not use (15 atoms): 21 s on 4 vCPUs (Intel Xeon).", "Our DFT code, r²SCAN single point, 3 runs (15 atoms): from 11 s (144 k-points, light settings) to 18 s (4×4×4 k-mesh, spin-polarised) on 4 vCPUs (Intel Xeon), summing to 46 s.", "Our DFT code, r²SCAN single point, 11 runs (spin-polarised): from 19 s (15 atoms, 384 k-points, light settings) to 1.9 min (60 atoms, 144 k-points) on 16 vCPUs (Intel Xeon), summing to 7.5 min.", "Our DFT code, r²SCAN relaxation, 4 runs (spin-polarised): from 30 s (15 atoms, 243 k-points, 5 steps) to 71 s (60 atoms, 54 k-points, 5 steps) on 16 vCPUs (Intel Xeon), summing to 3.4 min.", "Our DFT code, r²SCAN single point (15 atoms, 144 k-points, spin-polarised, light settings): 4.2 min on 4 vCPUs (Intel Xeon).", "Our DFT code, r²SCAN single point (30 atoms, 72 k-points, spin-polarised, light settings): 51 s on 16 vCPUs (Intel Xeon).", "Our DFT code, r²SCAN single point with band energies, 5 runs (15 atoms, 576 k-points, spin-polarised): from 22 s (bands at 3 k-points) to 40 s (bands at 394 k-points) on 16 vCPUs (Intel Xeon), summing to 2.4 min.", "Our DFT code, r²SCAN single point with band energies (15 atoms, 100 k-points, bands at 16 k-points, with the density of states on a finer mesh, spin-polarised): 2.4 min on 4 vCPUs (Intel Xeon).", "Our DFT code, r²SCAN+SOC single point with band energies (15 atoms, 100 k-points, bands at 16 k-points, with a search for the band edges over many further k-points, with the density of states on a finer mesh): 13 min on 4 vCPUs (Intel Xeon).", "Together these used 5.1 vCPU-hours."]}}